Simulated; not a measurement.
{"formula": "Tl3NpSb2Te6", "space_group": "C2/m", "property": "refractive index and optical absorption", "method": {"name": "r²SCAN+rVV10 by independent particles, moved to HSE06's gap, without excitons, local fields, phonons or spin–orbit coupling", "program": "dft", "known_error": "In our test on PbTe, whose gap spin–orbit coupling nearly closes, this method falsely made it a solar cell of 28% efficiency."}, "notes": ["Spin–orbit coupling, which is left out, splits a partly filled f shell, and may change the gap and this spectrum markedly.", "The onsets share the error of HSE06's gap. We have no test on such magnets, and in our tests on four magnetic dioxides of actinides HSE06 missed the measured gap by 0.3 eV on average.", "The remaining notes are on the crystal's structure and ground state.", "A partly filled 5f shell has several states in r²SCAN, and a calculation can end in one that is up to 0.1 eV per atom above the lowest, with another gap and another ranking of the magnetic orders.", "The ground state's moments on neptunium are the spins alone, without the orbital moments that spin–orbit coupling brings. The real moments on neptunium, and their order, may be quite different, or they may vanish.", "The ground state's band edges weren't searched for again with spin–orbit coupling, so its gap with that may be too wide. The ground state's two gaps alone don't show whether spin–orbit coupling has inverted the bands.", "With moments on an open 5f shell, the gap in r²SCAN+rVV10 was typically one to two thirds of HSE06's in our tests, both without spin–orbit coupling, which may narrow them.", "With spin–orbit coupling a gap in r²SCAN+rVV10 is usually too narrow, unless the bands are inverted, so it needn't be nearer the real one than the gap without.", "r²SCAN+rVV10 can choose the wrong magnetic order, or give one to a crystal that really has none."], "caution": "Some of these results are doubtful; see the notes after them.", "values": {"refractive_index_at_long_wavelengths": 4.25, "electronic_permittivity": 18.0, "refractive_index_at_589_nm": 5.89, "refractive_index_at_589_nm_by_polarisation": {"at 11° from a": 5.63, "at 17° from b": 5.99, "at 20° from c": 6.06}, "birefringence_at_long_wavelengths": 0.032, "birefringence_at_589_nm": 0.432, "abbe_number": null, "onset_of_direct_absorption_at_1_per_μm_eV": 1.3, "onset_above_band_gap_eV": 0.39, "onset_of_direct_absorption_at_10_per_μm_eV": 1.65, "direct_absorption_at_589_nm_per_μm": 53, "efficiency_of_an_ideal_solar_cell_0.5_μm_thick_by_direct_absorption_percent": 20.5}, "structure": {"cell": {"a": 7.739, "b": 13.382, "c": 8.352, "beta": 107.95}, "sites": [["Tl", "2a", 0, 0, 0], ["Tl", "4g", 0, 0.3372, 0], ["Np", "2d", 0, 0.5, 0.5], ["Sb", "4h", 0, 0.1663, 0.5], ["Te", "4i", 0.2318, 0, 0.7163], ["Te", "8j", 0.2439, 0.3302, 0.7209]], "relaxed_in": "r²SCAN+rVV10", "starting_structure": "a calculated one from the Alexandria database"}, "ground_state": {"method": "r²SCAN+rVV10", "program": "dft", "energy_above_hull_meV_per_atom": 10, "magnetic_order": "antiferromagnetic", "kind_of_order_is_decided_in_this_method": false}, "notes_on_the_results": {"notes": ["Spin–orbit coupling takes much of r²SCAN+rVV10's gap, so this spectrum, which lacks it, may be far from the real one.", "Every transition is moved up by 0.26 eV, which makes the least direct gap 1.13 eV, as in HSE06. The band gap in HSE06 is 0.91 eV, and without phonons nothing is absorbed between the two.", "The transition across r²SCAN+rVV10's least direct gap is forbidden or nearly so: its Kane energy 2|p|²/m is under 0.01 eV. The first transition at that point whose mean Kane energy is 1 eV or more lies 0.57 eV higher.", "Some polarisation reaches 1 per μm at 1.26 eV, and at 1.40 eV all of them do, a spread of 0.14 eV. The first polarisation lies at 48° from c and the last at 20° from a, 81° apart.", "Up to 8 eV, the mean ε₂, smoothed by 0.1 eV, has a peak of 36 at 2.4 eV.", "Light of 589 nm lies above the direct gap, so the index there is the real part of a complex one, which we haven't tested and which can change fast with the wavelength. The mean index doesn't rise from 656 nm to 486, where it is 6.04 and 4.51, so it has no Abbe number.", "Sunlight (AM1.5G) offers 52.1 mA/cm² above the band gap of 0.91 eV, of which a film 500 nm thick on a mirror, with no reflection at its front, absorbs 36.4 by direct transitions. With only the radiative loss of a perfect absorber with that gap, a film's efficiency would be 20.5%.", "In a magnet one shift for all transitions is crude, and those within an ion's own shell, which colour many such crystals, are missing. With Tl and Np, spin–orbit coupling could lower the edge by anything from almost nothing to about 1.2 eV, and no value from this spectrum is corrected for that. If p, d or f levels of Tl, Np, Sb and Te form a band edge, spin–orbit coupling mixes them, which can brighten a weak or forbidden transition, though not one that parity forbids, and can shrink the spread between polarisations. r²SCAN+rVV10 misplaces the f levels of Np, so the transitions from or to them are unreliable.", "The remaining notes are on the crystal's structure and ground state.", "Its orders lie further apart than couplings of spins could put them, mostly by their fillings of the 5f orbitals, so the order is in doubt."]}, "run_times": {"this_property": ["HSE06 single point with band energies, 2 runs (24 atoms, 12 k-points, bands at 6 k-points, spin-polarised): 48 to 81 min each on 32 vCPUs (Intel Xeon).", "PBEsol+U single point, with its SCF unconverged (24 atoms, 4 k-points, spin-polarised): 21 min on 4 vCPUs (Intel Xeon).", "PBEsol+U single point, 2 runs (24 atoms, 4 k-points, spin-polarised): 43 s to 8.6 min each on 4 vCPUs (Intel Xeon).", "PBEsol+U search for the lowest filling of the orbitals (24 atoms, 4 k-points, spin-polarised, light settings): 19 min on 4 vCPUs (Intel Xeon).", "r²SCAN+rVV10 single point with independent-particle optics, with its SCF unconverged, 2 runs (24 atoms, 60 k-points, spin-polarised): 9.7 min (1 k-point for the optics, 64 empty bands) and 20 min (164 empty bands) on 16 vCPUs (Intel Xeon).", "r²SCAN+rVV10 single point with independent-particle optics, 2 runs (24 atoms, 60 k-points, spin-polarised): 5.9 min (1 k-point for the optics, 64 empty bands) and 3.0 h (164 empty bands, k·p interpolation between the k-points) on 16 vCPUs (Intel Xeon).", "Together these used 129 vCPU-hours."]}}